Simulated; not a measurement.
{"formula": "Cs3Bi2Br9", "space_group": "P-3m1", "property": "electronic permittivity and Born charges", "method": {"name": "HSE06 perturbation theory, with the ions held, on the structure from r²SCAN+rVV10", "program": "dft", "known_error": "In our tests of HSE06 on 19 crystals without moments, the electronic permittivity was typically 2% from the measured one, and at worst 35% too low."}, "notes": ["The indices and the reflectance, at normal incidence, hold well below the gap and above the vibrations, and the polarisability is by Clausius and Mossotti's relation. A single permittivity is a mean over directions, and the single index and the reflectance follow from the mean electronic permittivity. The principal indices are listed lowest first, and the birefringence is their spread.", "Tensors have x along a and y in the plane of a and b, and a Born tensor is that of the atom at its site's listed position, with a row for each direction of the field. An element's sites are numbered in the structure's order.", "The structure's stability wasn't tested in HSE06.", "The values leave out spin–orbit coupling.", "The remaining notes are on the crystal's structure and ground state.", "Without spin–orbit coupling, the gap in r²SCAN+rVV10 of a compound of Pb, Bi or Po can be far wider than the real one, as it is in PbTe and Bi₂Te₃.", "With spin–orbit coupling a gap in r²SCAN+rVV10 is usually too narrow, so it needn't be nearer the real one than the gap without."], "values": {"electronic_permittivity": 3.83, "refractive_index": 1.96, "principal_refractive_indices": [1.955, 1.957, 1.957], "birefringence": 0.002, "reflectance_below_the_gap": 0.105, "electronic_polarisability_Å3_per_formula_unit": 61.3, "electronic_permittivity_tensor": [[3.83, 0, 0], [0, 3.83, 0], [0, 0, 3.82]], "born_charges_e": [{"site": "Cs1", "mean": 1.31, "tensor": [[1.46, 0, 0], [0, 1.46, 0], [0, 0, 0.99]]}, {"site": "Cs2", "mean": 1.34, "tensor": [[1.26, 0, 0], [0, 1.26, 0], [0, 0, 1.5]]}, {"site": "Bi", "mean": 4.38, "tensor": [[4.39, 0, 0], [0, 4.39, 0], [0, 0, 4.35]]}, {"site": "Br1", "mean": -1.69, "tensor": [[-0.72, 0, 0], [0, -2.59, -1.68], [0, -1.25, -1.78]]}, {"site": "Br2", "mean": -1.28, "tensor": [[-1.62, 0.56, -0.67], [0.56, -0.98, 0.39], [-0.79, 0.45, -1.23]]}]}, "structure": {"cell": {"a": 7.896, "c": 9.798}, "sites": [["Cs", "1a", 0, 0, 0], ["Cs", "2d", "1/3", "2/3", 0.336], ["Bi", "2d", "1/3", "2/3", 0.8068], ["Br", "3e", 0.5, 0, 0], ["Br", "6i", 0.1638, 0.8362, 0.6593]], "relaxed_in": "r²SCAN+rVV10", "starting_structure": "a measured one from the Crystallography Open Database"}, "ground_state": {"method": "r²SCAN+rVV10", "program": "dft", "energy_above_hull_meV_per_atom": 0, "magnetic_order": "none"}, "run_times": {"this_property": ["HSE06 single point (14 atoms, 18 k-points): 24 s on 16 vCPUs (AMD EPYC).", "HSE06 DFPT permittivity and Born charges with their ground state (14 atoms, 18 k-points, further k-points of its own for the field's response): 51 s on 32 vCPUs (AMD EPYC).", "Together these used 34 vCPU-minutes."]}}